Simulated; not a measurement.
{"title": "GeH₃Cl(g) → GeH₃* + Cl*, at two bonded surface atoms (bare Ge and bare Ge) on otherwise H-covered Ge(110)", "sort": "dissociative adsorption", "process": "epitaxy on Ge from the vapour, or its doping, pretreatment or contamination", "equation": "GeH₃Cl(g) → GeH₃* + Cl*", "surface": "H-covered Ge(110): unreconstructed. Each dangling bond bears H, except at the reacting site. The site is two bonded surface atoms (Ge and Ge), which are bare. What it costs to uncover a site isn't counted. In the equation, * marks a group on the surface.", "molecules": ["chlorogermane"], "series": [{"series": "dissociative adsorption, as the reaction changes (crystal: Ge; face: (110); cover of the other sites: H; at two bonded surface atoms (bare Ge and bare Ge))", "what_changes": "the reaction", "here": "GeH₃Cl(g) → GeH₃* + Cl*"}, {"series": "dissociative adsorption, as the crystal changes (reaction: GeH₃Cl(g) → GeH₃* + Cl*; face: (110); cover of the other sites: H; site: two bonded surface atoms)", "what_changes": "the crystal", "here": "Ge, at two bonded surface atoms (bare Ge and bare Ge)"}, {"series": "dissociative adsorption, as the face changes (reaction: GeH₃Cl(g) → GeH₃* + Cl*; crystal: Ge; cover of the other sites: H)", "what_changes": "the face", "here": "(110), at two bonded surface atoms (bare Ge and bare Ge)"}], "method": {"slab": "The slab has 5 atomic layers, and was built at the bulk's r²SCAN+rVV10 lattice constants. Its lowest layer is held, as is the underside's ending of H. The top's reconstruction and cover were chosen, and weren't tested against others. For this record DFT relaxed all but the 24 held atoms of the slab's 82 (Ge₆₀H₂₂), in a periodic cell of 12.00 by 11.31 Å at 90° (1.36 nm²) that is 27.5 Å high.", "dft": "Plane-wave PAW DFT in our DFT code, with a cutoff of 510 eV (around which the plane waves fade out), a 2×2 mesh of k-points shifted from Γ by 0.5 and 0.5 of a step, Gaussian smearing of 0.02 eV and a dipole correction. Each gas is one molecule in a box, at the same cutoff. Structures were converged on r²SCAN+rVV10's own forces, to 0.03 eV/Å unless a doubt says otherwise, by our optimiser, in which a learned potential only chooses the next point. Each energy is then a single point with a search for lower electronic states, magnetic ones included. The values in HSE06-D3(BJ), rev-vdW-DF2 and RPBE are such single points on r²SCAN+rVV10's structures, and not those methods' own minima or saddles. RPBE has no dispersion term, so can put a state that dispersion binds, as it does a large adsorbed molecule, far too high.", "search": "Paths were searched with the potential PET-MAD (PET-MAD-S 1.6, learned from r²SCAN without spin), with D3(BJ) added. From 2 choices of reacting atoms it relaxed 112 poses with the bonds half made, tried to climb from 17 of them to saddles, and drove the bonds from 10 other starts, and found 7 paths, repeats included. 3 of the lowest paths were then tried in DFT. The record gives one that runs downhill from the gas if there is one, and otherwise the lowest, preferring those without side reactions. Each saddle has a negative curvature in DFT, and was followed down on both sides. A lower path, or another reaction altogether, may exist. Any barrier between the gas and the path's start wasn't searched for in DFT.", "clusters": "A value “on a cluster” is the slab's in HSE06-D3(BJ), plus the named method's less HSE06-D3(BJ)'s on H15ClGe7, which is cut from each structure around the reacting atoms, with H on its 10 cut bonds. A gas is its own cluster. Those runs are our DFT code's, all-electron and scalar-relativistic, with the functionals in x2c-TZVPPall with added diffuse functions, and with no counterpoise correction. Whatever the cluster leaves out, such as most of a molecule's binding by dispersion, stays the hybrid's. As a test of the cut, the change from r²SCAN+rVV10 to HSE06-D3(BJ) in the barrier differs by 0.00 eV between cluster and slab, or 1% of that value.", "zero_point_terms": "They are harmonic, from the vibrations of 13 atoms at and around the reacting bonds, with all the others held. Each is for r²SCAN+rVV10's own states, and needn't suit a method whose value is between others.", "warnings": "The optimiser's points go through the program's interface for dynamics, which can warn of a trajectory's energy whenever the search jumps to an unrelated structure. A real change of electronic state at a given structure shows against its single point, and is then listed as a doubt."}, "known_errors": ["This sort of step missed our check against measurements. Against 3 measured activation energies of hydrides' and HCl's sticking on Si(001) and Ge(001), with zero-point terms added and the lowest of our mechanisms for each, r²SCAN+rVV10 was off by 0.33 eV on average (98% of their mean size), and too low in each. On the same structures the error was 0.26 eV (77%) in HSE06-D3(BJ), 0.21 eV (62%) in rev-vdW-DF2, 0.19 eV (57%) in RPBE. An apparent activation energy of sticking is only a rough measure of the saddle's energy from the gas.", "In 94 random steps of this kind, a second search with two to four times the tries found a path more than 0.1 eV lower, or one with no barrier, in 6, where barriers averaged 1.0 eV. Six slower ones hadn't ended, and neither search can find a mechanism that wasn't among its routes.", "On our structures, mostly of non-metals, VASP's single points repeated 133 of r²SCAN+rVV10's barriers to 0.008 eV on average (1% of their mean size), and 159 reaction energies to 0.012 eV (1%). A finer k-mesh moved such values by under 0.01 eV on average (under 1%), and by 0.17 eV at most.", "Energies are electronic ones, extrapolated to no smearing, with no zero-point, thermal or entropy terms and no spin–orbit coupling. They hold for this slab and coverage, and the slab's size wasn't varied for this case."], "reacting_bonds": {"site_and_mechanism": "GeH₃ goes to a surface Ge atom and Cl to the other", "bonds_to_form": ["Ge83–Ge8", "Cl84–Ge4"], "bonds_to_break": ["Ge83–Cl84"]}, "outcome": "One saddle was found on the path.", "values": [{"quantity": "barrier", "definition": "The energy of the saddle less that of the path's start.", "eV": {"r²SCAN+rVV10": 0.36, "HSE06-D3(BJ)": 0.37, "rev-vdW-DF2": 0.42, "RPBE": 0.44, "ωB97M-V on a cluster": 0.49}, "agreement": "The slab's 3 methods with dispersion span 0.06 eV, or 17% of r²SCAN+rVV10's value.", "zero_point_term_to_add_eV": {"r²SCAN+rVV10": -0.02}}, {"quantity": "saddle's energy from the gas", "definition": "The energy of the saddle less that of the reactants apart. It's negative where the saddle lies below the gas's level.", "eV": {"r²SCAN+rVV10": -0.1, "HSE06-D3(BJ)": -0.19, "rev-vdW-DF2": 0.04, "RPBE": 0.63, "ωB97M-V on a cluster": -0.08}, "agreement": "The slab's 3 methods with dispersion disagree on the sign, and span 0.23 eV. RPBE, without dispersion, has the opposite sign to r²SCAN+rVV10.", "zero_point_term_to_add_eV": {"r²SCAN+rVV10": 0.01}}, {"quantity": "reverse barrier", "definition": "The energy of the saddle less that of the path's end.", "eV": {"r²SCAN+rVV10": 1.91, "HSE06-D3(BJ)": 1.98, "rev-vdW-DF2": 1.65, "RPBE": 1.57, "ωB97M-V on a cluster": 2.04}, "agreement": "The slab's 3 methods with dispersion span 0.33 eV, or 17% of r²SCAN+rVV10's value.", "zero_point_term_to_add_eV": {"r²SCAN+rVV10": -0.01}}, {"quantity": "largest rise", "definition": "Each method's own largest rise from one state to a later one, between the reactants and the products, among the states that it calculated. In r²SCAN+rVV10 it's from the path's start to the saddle.", "eV": {"r²SCAN+rVV10": 0.36, "HSE06-D3(BJ)": 0.37, "rev-vdW-DF2": 0.42, "RPBE": 0.63, "ωB97M-V on a cluster": 0.49}, "agreement": "The slab's 3 methods with dispersion span 0.06 eV, or 17% of r²SCAN+rVV10's value.", "zero_point_term_to_add_eV": {"r²SCAN+rVV10": -0.02}}, {"quantity": "adsorption energy", "definition": "The energy of the path's start less that of the reactants apart. It's negative where the gas binds, before it reacts. Only places near the reacting sites were searched.", "eV": {"r²SCAN+rVV10": -0.46, "HSE06-D3(BJ)": -0.56, "rev-vdW-DF2": -0.38, "RPBE": 0.19, "ωB97M-V on a cluster": -0.57}, "agreement": "The slab's 3 methods with dispersion agree on the sign, and span 0.18 eV, or 39% of r²SCAN+rVV10's value. RPBE, without dispersion, has the opposite sign to r²SCAN+rVV10.", "zero_point_term_to_add_eV": {"r²SCAN+rVV10": 0.02}}, {"quantity": "reaction energy", "definition": "The energy of the path's end less that of the reactants apart. It's negative where the step releases energy. The product is the minimum in which this path ends, and may not be the lowest.", "eV": {"r²SCAN+rVV10": -2.01, "HSE06-D3(BJ)": -2.16, "rev-vdW-DF2": -1.62, "RPBE": -0.95, "ωB97M-V on a cluster": -2.12}, "agreement": "The slab's 3 methods with dispersion agree on the sign, and span 0.54 eV, or 27% of r²SCAN+rVV10's value. RPBE, without dispersion, has the same sign as r²SCAN+rVV10.", "zero_point_term_to_add_eV": {"r²SCAN+rVV10": 0.02}}], "rate_constants": {"about": "log₁₀ of rates in s⁻¹ over one saddle at one site, by harmonic transition-state theory. Each takes its method's energies, and r²SCAN+rVV10's quantum vibrations of the atoms that the zero-point terms cover, with those under 50 cm⁻¹ raised to that. The spread is that of the methods with dispersion. It isn't the whole error, since tunnelling, other paths, anharmonic motion and the other atoms' entropy are left out. None is given where a barrier is too low for the theory, or from a molecule that the method binds by under 3kT. They haven't been checked against measurements, and aren't rates of growth or etching.", "tables": [{"of": "From the gas over the saddle. It's for a free site and an ideal gas at 1 Torr, and holds while adsorbed molecules mostly desorb again. None is given where they would mostly fill the site.", "rates": [{"celsius": 300, "log10_per_second": {"r²SCAN+rVV10": 1.7, "HSE06-D3(BJ)": 2.5, "rev-vdW-DF2": 0.5, "RPBE": -4.6, "ωB97M-V on a cluster": 1.6}, "spread_in_decades": 2.0}, {"celsius": 400, "log10_per_second": {"r²SCAN+rVV10": 1.7, "HSE06-D3(BJ)": 2.4, "rev-vdW-DF2": 0.7, "RPBE": -3.7, "ωB97M-V on a cluster": 1.6}, "spread_in_decades": 1.7}, {"celsius": 500, "log10_per_second": {"r²SCAN+rVV10": 1.7, "HSE06-D3(BJ)": 2.3, "rev-vdW-DF2": 0.9, "RPBE": -3.0, "ωB97M-V on a cluster": 1.6}, "spread_in_decades": 1.4}]}, {"of": "From the path's start over the saddle. The molecule can desorb instead, so this doesn't rank gases by how readily they react.", "rates": [{"celsius": 300, "log10_per_second": {"r²SCAN+rVV10": 8.8, "HSE06-D3(BJ)": 8.7, "rev-vdW-DF2": 8.3, "RPBE": null, "ωB97M-V on a cluster": 7.7}, "spread_in_decades": 1.1}, {"celsius": 400, "log10_per_second": {"r²SCAN+rVV10": 9.3, "HSE06-D3(BJ)": 9.2, "rev-vdW-DF2": 8.8, "RPBE": null, "ωB97M-V on a cluster": 8.3}, "spread_in_decades": 1.0}, {"celsius": 500, "log10_per_second": {"r²SCAN+rVV10": 9.6, "HSE06-D3(BJ)": 9.5, "rev-vdW-DF2": 9.2, "RPBE": null, "ωB97M-V on a cluster": 8.8}, "spread_in_decades": 0.8}]}, {"of": "Backwards from the path's end over the saddle.", "rates": [{"celsius": 300, "log10_per_second": {"r²SCAN+rVV10": -4.2, "HSE06-D3(BJ)": -4.8, "rev-vdW-DF2": -2.0, "RPBE": -1.3, "ωB97M-V on a cluster": -5.4}, "spread_in_decades": 3.4}, {"celsius": 400, "log10_per_second": {"r²SCAN+rVV10": -1.7, "HSE06-D3(BJ)": -2.2, "rev-vdW-DF2": 0.2, "RPBE": 0.8, "ωB97M-V on a cluster": -2.7}, "spread_in_decades": 2.9}, {"celsius": 500, "log10_per_second": {"r²SCAN+rVV10": 0.1, "HSE06-D3(BJ)": -0.3, "rev-vdW-DF2": 1.8, "RPBE": 2.3, "ωB97M-V on a cluster": -0.7}, "spread_in_decades": 2.5}]}]}, "states": {"about": "All of these are r²SCAN+rVV10's, unless a key names another method. An atom's number is its place in the cell, and a bonded neighbour is any atom within about 1.3 times the sum of the covalent radii, which at a saddle can be a mere contact. Energies count from the surface before the step, with any arriving gas far away. An imaginary wavenumber is from DFT's curvature along a direction that the optimiser's model gave, so its size is a lower limit. Stiff vibrations are the harmonic ones above 1300 cm⁻¹, of the atoms around the reacting bonds alone. Bader's charges are left out where their basins were doubtful, and on a slab with covalent bonds between like atoms, where their signs can mislead. Löwdin's are on another scale, and are too positive by the electrons that their orbitals miss, as their mean shows. A slab's gap and edges are those of the whole thin slab at its k-points, surface states and underside included, so they aren't the material's own. Those points omit Γ, so they can overstate even the slab's gap, and serve only to compare states. Where a molecule has no bound empty level, its LUMO is a state of its box. The dipole is the whole cell's, and is positive where its positive end is on top.", "in_order": [{"state": "the surface before the step", "is": "a minimum", "stiff_vibrations_per_cm": [2015, 2043], "bonded_neighbours_Å": {"Ge4": "Ge8 2.43, Ge7 2.43, Ge16 2.43", "Ge8": "Ge4 2.43, Ge5 2.50, Ge20 2.57"}, "loewdin_charges_e": {"Ge4": 0.18, "Ge8": -0.08, "mean of all atoms": 0.03}, "gap_eV": {"r²SCAN+rVV10": 0.98, "HSE06-D3(BJ)": 1.33}, "band_edges_from_the_vacuum_eV": {"r²SCAN+rVV10": {"highest_filled": -5.0, "lowest_empty": -4.02}, "HSE06-D3(BJ)": {"highest_filled": -5.14, "lowest_empty": -3.81}}, "dipole_e_Å": -0.06}, {"state": "the arriving gas", "is": "a molecule of GeH₃Cl", "lengths_Å": {"Ge83–Cl84": 2.16}, "stiff_vibrations_per_cm": [2168, 2184, 2184], "bonded_neighbours_Å": {"Ge83": "H85 1.52, H87 1.52, H86 1.52, Cl84 2.16", "Cl84": "Ge83 2.16"}, "loewdin_charges_e": {"Ge83": 0.65, "Cl84": -0.29, "mean of all atoms": 0.05}, "homo_lumo_gap_eV": {"r²SCAN+rVV10": 6.65, "HSE06-D3(BJ)": 7.32}}, {"state": "the path's start", "is": "a minimum", "energy_eV": -0.46, "lengths_Å": {"Ge83–Ge8": 3.76, "Cl84–Ge4": 2.76, "Ge83–Cl84": 2.2}, "stiff_vibrations_per_cm": [1994, 2023, 2168, 2199, 2214], "bonded_neighbours_Å": {"Ge4": "Ge7 2.44, Ge16 2.44, Ge8 2.45, Cl84 2.76", "Ge8": "Ge4 2.45, Ge5 2.50, Ge20 2.52", "Ge83": "H85 1.51, H87 1.51, H86 1.52, Cl84 2.20", "Cl84": "Ge83 2.20, Ge4 2.76"}, "loewdin_charges_e": {"Ge4": 0.21, "Ge8": -0.16, "Ge83": 0.63, "Cl84": -0.17, "mean of all atoms": 0.03}, "gap_eV": {"r²SCAN+rVV10": 1.4, "HSE06-D3(BJ)": 1.76}, "dipole_e_Å": 0.47}, {"state": "the saddle", "is": "a saddle", "energy_eV": -0.1, "lengths_Å": {"Ge83–Ge8": 3.01, "Cl84–Ge4": 2.41, "Ge83–Cl84": 2.44}, "angles_deg": {"Cl84–Ge83–Ge8": 75, "Ge83–Cl84–Ge4": 100}, "imaginary_wavenumber_per_cm": 167, "stiff_vibrations_per_cm": [2008, 2032, 2105, 2122, 2176], "bonded_neighbours_Å": {"Ge4": "Cl84 2.41, Ge8 2.42, Ge16 2.43, Ge7 2.44", "Ge8": "Ge4 2.42, Ge5 2.47, Ge20 2.47, Ge83 3.01", "Ge83": "H85 1.52, H87 1.52, H86 1.53, Cl84 2.44, Ge8 3.01", "Cl84": "Ge4 2.41, Ge83 2.44"}, "loewdin_charges_e": {"Ge4": 0.23, "Ge8": -0.14, "Ge83": 0.53, "Cl84": -0.17, "mean of all atoms": 0.03}, "gap_eV": {"r²SCAN+rVV10": 1.57, "HSE06-D3(BJ)": 1.96}, "dipole_e_Å": 0.2}, {"state": "the path's end", "is": "a minimum", "energy_eV": -2.01, "lengths_Å": {"Ge83–Ge8": 2.43, "Cl84–Ge4": 2.21, "Ge83–Cl84": 4.12}, "stiff_vibrations_per_cm": [2047, 2050, 2121, 2139, 2157], "bonded_neighbours_Å": {"Ge4": "Cl84 2.21, Ge16 2.43, Ge8 2.44, Ge7 2.44", "Ge8": "Ge83 2.43, Ge5 2.44, Ge4 2.44, Ge20 2.45", "Ge83": "H85 1.52, H86 1.53, H87 1.53, Ge8 2.43", "Cl84": "Ge4 2.21"}, "loewdin_charges_e": {"Ge4": 0.31, "Ge8": -0.01, "Ge83": 0.28, "Cl84": -0.29, "mean of all atoms": 0.03}, "gap_eV": {"r²SCAN+rVV10": 2.11, "HSE06-D3(BJ)": 2.47}, "dipole_e_Å": -0.15}]}, "structures": {"about": "Positions in Å of the reacting groups and the atoms that hold them, with the vacuum along +z. The slab is periodic in its plane, so two bonded atoms may be printed a cell apart. The minima and saddles are r²SCAN+rVV10's.", "the path's start": "Ge4 2.19 4.57 14.90; Ge5 5.92 4.33 15.20; Ge7 0.02 5.66 15.14; Ge8 4.08 5.97 15.60; Ge16 2.02 2.81 13.22; Ge20 3.97 7.00 13.30; Ge83 2.59 4.41 18.69; Cl84 1.87 3.00 17.15; H85 1.92 5.72 18.37; H86 2.11 3.77 19.97; H87 4.10 4.42 18.55", "the saddle": "Ge4 2.10 4.47 14.91; Ge5 5.91 4.30 15.18; Ge7 -0.02 5.65 15.15; Ge8 4.01 5.86 15.43; Ge16 2.00 2.75 13.20; Ge20 4.02 7.08 13.28; Ge83 3.30 5.37 18.32; Cl84 2.30 3.51 17.12; H85 2.47 6.64 18.24; H86 2.85 4.57 19.54; H87 4.82 5.49 18.41", "the path's end": "Ge4 2.01 4.31 15.10; Ge5 5.99 4.25 15.19; Ge7 -0.02 5.66 15.19; Ge8 4.02 5.68 15.24; Ge16 2.00 2.79 13.20; Ge20 4.00 7.10 13.24; Ge83 3.89 6.72 17.43; Cl84 2.02 3.08 16.94; H85 4.15 8.22 17.40; H86 2.51 6.46 18.01; H87 4.95 6.06 18.32"}, "run_times": ["relaxations with the learned potential PET-MAD and D3(BJ) (82 atoms): 18 s on 8 vCPUs (Intel Xeon).", "search for the step's paths with the learned potential PET-MAD and D3(BJ) (87 atoms): 1,373 s on 16 vCPUs (AMD EPYC).", "r²SCAN+rVV10 relaxation in our DFT code, with the learned potential PET-MAD choosing the steps, 4 runs (82 to 87 atoms): 97 to 197 s each on 16 vCPUs (AMD EPYC, Intel Xeon).", "r²SCAN+rVV10 single point in our DFT code, with a search for lower electronic states, 7 runs (82 to 87 atoms): 110 to 313 s each on 16 vCPUs (AMD EPYC, Intel Xeon).", "r²SCAN+rVV10 relaxation of a molecule in our DFT code, with the learned potential PET-MAD choosing the steps (5 atoms): 51 s on 8 vCPUs (Intel Xeon).", "r²SCAN+rVV10 single point of a molecule in our DFT code, with a search for lower electronic states (5 atoms): 28 s on 8 vCPUs (AMD EPYC).", "r²SCAN+rVV10 search for saddles and their ends in our DFT code, with the learned potential PET-MAD choosing the steps (87 atoms): 2,845 s on 16 vCPUs (AMD EPYC).", "rev-vdW-DF2 single point of a molecule in our DFT code, with a search for lower electronic states (5 atoms): 19 s on 8 vCPUs (AMD EPYC).", "RPBE single point of a molecule in our DFT code, with a search for lower electronic states (5 atoms): 12 s on 8 vCPUs (AMD EPYC).", "HSE06-D3(BJ) single point of a molecule in our DFT code, with a search for lower electronic states (5 atoms): 21 s on 8 vCPUs (AMD EPYC).", "rev-vdW-DF2 single point in our DFT code, with a search for lower electronic states (82 atoms): 182 s on 16 vCPUs (AMD EPYC).", "RPBE single point in our DFT code, with a search for lower electronic states (82 atoms): 160 s on 16 vCPUs (Intel Xeon).", "HSE06-D3(BJ) single point in our DFT code, with a search for lower electronic states (82 atoms): 23 s on one H200.", "rev-vdW-DF2 single points on 3 structures in our DFT code, with a search for lower electronic states (87 atoms): 824 s on 16 vCPUs (Intel Xeon).", "RPBE single points on 3 structures in our DFT code, with a search for lower electronic states (87 atoms): 337 s on 16 vCPUs (Intel Xeon).", "HSE06-D3(BJ) single points on 3 structures in our DFT code, with a search for lower electronic states (87 atoms): 71 s on one H100.", "r²SCAN+rVV10 force constants by finite differences in our DFT code, 4 runs (82 to 87 atoms): 974 to 3,083 s each on 16 vCPUs (AMD EPYC, Intel Xeon).", "r²SCAN+rVV10 force constants by finite differences in our DFT code (5 atoms): 81 s on 8 vCPUs (AMD EPYC).", "single points of a molecule or a capped cluster in HSE06-D3(BJ), ωB97M-V, r²SCAN+rVV10, in a triple-zeta basis, in our DFT code, 5 runs (5 to 23 atoms): 10 to 48 s each on 8 vCPUs (AMD EPYC)."]}